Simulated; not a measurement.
{"material": "amorphous SiO₂/largely crystalline HfO₂ with an oxide layer of 75% P and 25% Nd", "family": "dipole layers between amorphous silica and largely crystalline hafnia", "design": {"dopant": "P", "codopant": "Nd", "share": 25}, "added_cations_1e14_per_cm2": {"Nd": 1.81, "P": 5.44}, "method": "Learned potentials made this structure. NEP89 quenched the two films, and PET-MAD relaxed them, and then, with every mass set to 25 u, melted the middle of the stack at 5000 K, held it at 3200 K for 4.5 ps, cooled it to 1400 K in 9 ps and then to 100 K, and relaxed it. r²SCAN in our DFT code at 500 eV (PAW, Γ point, dipole correction) then relaxed it for up to 12 steps, towards 0.12 eV/Å. Atoms tagged 0 stayed where the potentials put them, and those tagged 2 moved as one body. The undoped stacks' and crystalline oxides' values were calculated beforehand in our DFT code, with the same PAW files. A threshold shift is the vacuum step of a blank, which is the same stack with a layer of HfO₂, less this stack's. The learned potential is poor for open 4f shells, so it melted La in place of Nd, and only the DFT relaxation tells the two apart. There Nd is trivalent, with its 4f electrons held in the core, so their levels are left out of the gap. In trials with P alone, no chain of bonds joined the silica to the hafnia in 3 of 16 cells. The shift of such a cell is that of two separate faces with the oxide between them, and not of a bonded gate stack.", "check_against_measurements": "This method missed its check: for six elements, differences between mean shifts were 0.32 V off, where 0.25 was allowed and predicting no change gives 0.44. That supports a large change's direction, and not its size. The other quantities are unchecked. No measured shift was compared for Nd. No measured shift was compared for P.", "limits": "There is no silicon channel, gate metal or fixed charge, and the layer was put at the interface by hand. The potentials have no explicit long-range electrostatics. PET-MAD's energies favour large dipoles more than r²SCAN's do, so it probably exaggerates differences between layers. The slab's free faces can set its gap. The melt's height is fixed by an assumed volume for each oxide, which the added thickness mostly repeats.", "note": "This is one small glass. Its step scatters from glass to glass by 0.6 to 1.2 V, depending on the layer, so only the mean of many is a prediction. A state's shares are as our DFT code divides it among the atoms, and another division would give other shares.", "caution": "Some of these results are doubtful; see the notes after them.", "zero_of_the_shifts": "The blank only adds HfO₂ to HfO₂, which should shift nothing, yet its vacuum step lies 0.26 ± 0.05 V from that of the stack with no layer, for an unknown cause. So the zero of these shifts is unsure by about that much, and those from the blank were mostly more negative than the measured ones.", "threshold_shift_of_all_cells_V": {"mean": -0.706, "standard_error": 0.099, "cells": 126, "mean_from_the_stack_with_no_layer": -0.432}, "r2SCAN": {"vacuum_step_hafnia_less_silica_eV": -0.789, "slab_gap_eV": 4.414, "highest_filled_state_shares": {"O": 0.95, "Si": 0.0, "Hf": 0.04, "Nd": 0.0, "P": 0.0}, "lowest_empty_state_shares": {"O": 0.39, "Si": 0.0, "Hf": 0.6, "Nd": 0.0, "P": 0.0}, "threshold_shift_V": -0.829, "largest_force_left_eV_per_angstrom": 1.226, "dopants": {"Nd": {"effective_coordination_number": 4.46, "oxygen_bond_angstrom": 2.311, "share_of_its_oxygens_on_Si": 0.3, "share_of_its_oxygens_on_Hf": 0.2}, "P": {"effective_coordination_number": 3.86, "oxygen_bond_angstrom": 1.538, "share_of_its_oxygens_on_Si": 0.18, "share_of_its_oxygens_on_Hf": 0.45}}, "Si_O_Si_bridges": 45, "oxygens_on_one_Si": 6, "O_O_bonds": 0}, "structure_from_the_learned_potentials": {"cell_angstrom": [10.5, 10.5, 30.0], "elements": "O O O O Si O Si O O O O O Si O O Si Si Si O Si Si O O O Si O Si O O Si O O O Si O O O O O Si Si O O Si O O O O O Si Si O O O O O O Si Si O Si O O O Si Si O O Si O O Si O O Hf Hf O O O O O O O O O Hf Hf O Hf O Hf Hf Hf Hf O O Hf O Hf O O O O O O O O Hf Hf O Hf Hf Hf O O O Hf O O O O O O Hf O Hf O O O O O O Hf Hf O O O Hf O O O O Hf Hf O Nd P P P O O O P O O O O O O O O Nd O O O O P O P O", "tags": "10110000110111101011100100001110110111110001000101110100000011100101001011211212112221121211122221221211121222221122222121121111121221211112221211111111111111111111111111", "positions_angstrom": [[6.366, 9.883, 9.558], [8.443, 6.073, 7.729], [7.196, 5.901, 11.84], [4.225, 1.797, 10.465], [9.724, 2.888, 8.21], [2.887, 0.908, 7.915], [4.263, 3.494, 6.883], [10.034, 6.24, 5.719], [1.102, 8.874, 9.796], [0.98, 0.386, 11.256], [4.219, 4.968, 6.216], [9.31, 6.237, 10.441], [3.199, 1.986, 9.211], [5.309, 5.387, 9.861], [1.241, 5.735, 12.297], [7.697, 0.242, 5.74], [0.453, 1.774, 10.579], [8.454, 5.959, 6.096], [7.798, 0.122, 15.023], [2.805, 5.454, 11.957], [6.473, 4.82, 10.805], [3.634, 6.554, 8.078], [2.22, 6.694, 5.913], [10.404, 2.605, 11.842], [1.938, 1.7, 6.828], [7.77, 4.581, 5.506], [6.352, 8.117, 6.0], [4.83, 7.526, 5.856], [7.62, 4.419, 9.722], [4.459, 2.741, 11.79], [9.146, 4.608, 12.825], [3.028, 2.708, 6.127], [8.912, 8.906, 9.028], [8.819, 5.372, 9.148], [8.655, 2.882, 7.023], [9.696, 1.835, 9.513], [3.447, 9.777, 10.688], [4.958, 7.858, 10.057], [1.8, 2.398, 9.939], [9.709, 3.147, 13.148], [7.491, 9.409, 8.383], [9.236, 10.458, 5.297], [0.541, 7.594, 7.814], [1.872, 9.539, 11.023], [6.641, 9.567, 5.268], [3.904, 3.24, 8.475], [10.012, 4.357, 8.845], [5.634, 9.647, 12.078], [6.643, 8.289, 7.583], [4.216, 6.534, 9.578], [8.834, 5.99, 11.997], [1.529, 8.497, 12.23], [7.672, 0.173, 7.374], [1.033, 1.538, 16.274], [0.144, 10.117, 7.581], [0.609, 8.67, 5.413], [5.844, 3.1, 6.712], [0.024, 8.908, 8.662], [0.727, 7.261, 6.214], [7.322, 1.73, 5.188], [0.813, 7.204, 12.9], [3.312, 3.93, 11.935], [2.972, 6.196, 10.545], [1.306, 0.767, 5.656], [0.179, 10.134, 5.951], [5.139, 9.373, 10.579], [0.671, 2.4, 7.629], [9.676, 7.148, 12.827], [3.73, 6.478, 6.48], [7.495, 7.1, 5.454], [5.888, 3.56, 11.637], [7.357, 3.101, 6.094], [0.64, 5.771, 18.418], [5.54, 6.203, 18.939], [7.431, 7.179, 24.384], [3.772, 5.26, 19.442], [2.456, 9.087, 17.266], [8.579, 1.929, 24.812], [3.607, 6.269, 13.155], [8.905, 3.68, 22.999], [0.014, 1.917, 21.187], [10.05, 8.997, 21.071], [3.328, 5.426, 24.809], [0.931, 3.676, 22.806], [0.892, 8.928, 24.764], [0.836, 0.089, 20.624], [8.463, 1.784, 18.446], [8.58, 8.927, 24.812], [8.714, 9.167, 19.433], [6.179, 3.681, 22.799], [6.356, 7.23, 17.342], [6.493, 6.994, 20.628], [3.481, 9.123, 19.024], [7.431, 3.679, 24.385], [3.334, 8.933, 24.808], [6.138, 8.93, 24.753], [4.77, 8.931, 23.279], [6.531, 1.907, 17.823], [10.022, 8.93, 23.29], [3.333, 1.93, 24.808], [0.111, 8.488, 18.688], [3.65, 3.679, 22.991], [3.804, 8.435, 14.425], [4.952, 5.331, 21.154], [2.068, 8.942, 20.698], [3.655, 7.18, 22.999], [5.522, 1.95, 21.26], [4.77, 1.931, 23.278], [7.434, 0.178, 24.385], [0.889, 1.931, 24.767], [10.022, 1.93, 23.291], [2.184, 3.678, 24.389], [6.052, 0.041, 20.76], [10.384, 5.644, 21.088], [8.903, 7.182, 22.994], [6.134, 5.43, 24.756], [2.184, 7.179, 24.389], [6.181, 7.178, 22.797], [0.933, 7.182, 22.805], [8.102, 3.179, 19.722], [3.654, 0.182, 22.992], [2.852, 7.042, 19.383], [8.688, 2.141, 16.29], [2.188, 0.179, 24.39], [7.624, 8.282, 15.84], [6.466, 3.77, 20.74], [10.046, 0.462, 18.912], [2.083, 0.329, 19.052], [7.717, 0.484, 19.782], [0.886, 5.434, 24.757], [4.803, 8.957, 20.88], [8.576, 5.432, 24.808], [4.767, 5.429, 23.281], [0.92, 10.176, 17.429], [6.138, 1.932, 24.752], [7.535, 5.449, 21.017], [2.398, 4.38, 20.546], [0.579, 3.833, 20.72], [7.754, 7.497, 18.8], [8.906, 0.179, 22.999], [0.932, 0.178, 22.809], [6.181, 0.178, 22.799], [0.93, 7.32, 20.168], [10.018, 5.432, 23.284], [3.484, 6.187, 15.632], [5.114, 10.412, 14.041], [1.165, 4.469, 17.884], [3.154, 7.075, 14.482], [8.421, 9.54, 16.11], [7.373, 8.832, 20.928], [6.415, 2.154, 15.021], [6.135, 5.578, 16.313], [7.853, 1.752, 15.091], [0.266, 3.041, 14.352], [4.79, 0.66, 19.111], [2.6, 3.142, 15.058], [8.06, 10.081, 17.493], [5.068, 8.607, 17.869], [4.456, 1.825, 13.09], [8.518, 2.152, 13.729], [5.002, 3.326, 19.118], [4.712, 4.041, 15.696], [0.546, 3.298, 18.7], [1.562, 7.208, 14.374], [0.687, 4.108, 16.413], [2.707, 4.441, 17.806], [1.23, 2.857, 15.546], [4.173, 2.074, 17.087], [5.069, 1.96, 18.285], [9.928, 9.538, 15.947]]}, "structure_after_r2SCAN": {"cell_angstrom": [10.5, 10.5, 30.0], "elements": "O O O O Si O Si O O O O O Si O O Si Si Si O Si Si O O O Si O Si O O Si O O O Si O O O O O Si Si O O Si O O O O O Si Si O O O O O O Si Si O Si O O O Si Si O O Si O O Si O O Hf Hf O O O O O O O O O Hf Hf O Hf O Hf Hf Hf Hf O O Hf O Hf O O O O O O O O Hf Hf O Hf Hf Hf O O O Hf O O O O O O Hf O Hf O O O O O O Hf Hf O O O Hf O O O O Hf Hf O Nd P P P O O O P O O O O O O O O Nd O O O O P O P O", "tags": "10110000110111101011100100001110110111110001000101110100000011100101001011211212112221121211122221221211121222221122222121121111121221211112221211111111111111111111111111", "positions_angstrom": [[6.396, 9.916, 9.549], [8.443, 6.073, 7.729], [7.126, 6.09, 11.705], [4.196, 1.856, 10.508], [9.724, 2.888, 8.21], [2.887, 0.908, 7.915], [4.263, 3.494, 6.883], [10.034, 6.24, 5.719], [1.147, 8.914, 9.748], [1.043, 0.425, 11.206], [4.219, 4.968, 6.216], [9.276, 6.419, 10.289], [3.195, 2.007, 9.227], [5.369, 5.387, 9.715], [1.235, 5.833, 12.269], [7.697, 0.242, 5.74], [0.464, 1.802, 10.558], [8.454, 5.959, 6.096], [7.294, 1.17, 15.124], [2.822, 5.474, 12.097], [6.476, 4.876, 10.759], [3.634, 6.554, 8.078], [2.22, 6.694, 5.913], [10.405, 2.607, 11.82], [1.938, 1.7, 6.828], [7.77, 4.581, 5.506], [6.352, 8.117, 6.0], [4.83, 7.526, 5.856], [7.678, 4.42, 9.764], [4.504, 2.765, 11.853], [9.156, 4.82, 12.494], [3.028, 2.708, 6.127], [8.915, 8.911, 9.017], [8.829, 5.384, 9.125], [8.655, 2.882, 7.023], [9.696, 1.832, 9.5], [3.509, 9.799, 10.649], [4.999, 7.878, 9.955], [1.794, 2.461, 9.916], [9.745, 3.442, 12.991], [7.491, 9.409, 8.383], [9.236, 10.458, 5.297], [0.541, 7.594, 7.814], [1.93, 9.582, 10.967], [6.641, 9.567, 5.268], [3.904, 3.24, 8.475], [10.012, 4.357, 8.845], [5.714, 9.514, 12.057], [6.643, 8.289, 7.583], [4.249, 6.532, 9.57], [8.763, 6.225, 11.828], [1.577, 8.542, 12.158], [7.672, 0.173, 7.374], [1.061, 2.196, 16.071], [0.144, 10.117, 7.581], [0.609, 8.67, 5.413], [5.844, 3.1, 6.712], [0.024, 8.908, 8.662], [0.727, 7.261, 6.214], [7.322, 1.73, 5.188], [0.755, 7.308, 12.801], [3.344, 3.95, 12.078], [3.14, 6.222, 10.704], [1.306, 0.767, 5.656], [0.179, 10.134, 5.951], [5.186, 9.358, 10.558], [0.671, 2.4, 7.629], [9.626, 7.351, 12.664], [3.73, 6.478, 6.48], [7.495, 7.1, 5.454], [5.88, 3.655, 11.621], [7.357, 3.101, 6.094], [0.372, 6.336, 18.276], [5.2, 7.153, 18.744], [7.228, 8.069, 24.188], [3.508, 6.041, 19.261], [2.152, 9.747, 17.024], [8.376, 2.82, 24.615], [3.514, 6.206, 13.459], [8.702, 4.571, 22.802], [-0.182, 2.765, 20.977], [9.88, 9.894, 20.902], [3.126, 6.316, 24.613], [0.728, 4.567, 22.61], [0.689, 9.819, 24.568], [0.699, 0.942, 20.431], [8.455, 2.718, 18.439], [8.377, 9.818, 24.616], [8.511, 10.011, 19.293], [5.977, 4.572, 22.603], [6.11, 8.082, 17.186], [6.206, 7.927, 20.429], [3.252, 9.854, 18.741], [7.228, 4.569, 24.189], [3.132, 9.823, 24.612], [5.936, 9.821, 24.557], [4.568, 9.822, 23.082], [6.554, 2.878, 17.746], [9.82, 9.82, 23.093], [3.131, 2.82, 24.612], [-0.133, 9.212, 18.531], [3.447, 4.569, 22.795], [3.551, 8.682, 14.172], [4.702, 6.18, 20.95], [1.884, 9.773, 20.532], [3.452, 8.07, 22.802], [5.313, 2.841, 21.064], [4.567, 2.821, 23.082], [7.231, 1.068, 24.189], [0.687, 2.821, 24.57], [9.819, 2.82, 23.094], [1.981, 4.568, 24.192], [5.875, 0.944, 20.551], [10.129, 6.535, 20.932], [8.7, 8.073, 22.797], [5.931, 6.32, 24.56], [1.981, 8.069, 24.193], [5.978, 8.068, 22.601], [0.73, 8.072, 22.609], [8.076, 4.114, 19.71], [3.451, 1.072, 22.796], [2.568, 7.836, 19.174], [8.696, 2.925, 16.252], [1.986, 1.069, 24.194], [7.105, 9.334, 15.533], [6.308, 4.67, 20.573], [9.892, 1.201, 18.734], [1.929, 1.052, 18.789], [7.625, 1.413, 19.73], [0.684, 6.324, 24.561], [4.639, 9.801, 20.592], [8.374, 6.322, 24.612], [4.565, 6.319, 23.084], [0.687, 10.912, 17.218], [5.935, 2.822, 24.556], [7.27, 6.39, 20.813], [2.097, 5.193, 20.346], [0.255, 4.711, 20.495], [7.492, 8.37, 18.642], [8.704, 1.069, 22.803], [0.73, 1.068, 22.613], [5.979, 1.069, 22.603], [0.715, 8.171, 20.065], [9.815, 6.323, 23.088], [3.254, 6.805, 15.902], [5.196, 10.288, 14.003], [0.949, 5.066, 17.725], [2.947, 7.343, 14.536], [8.005, 10.487, 16.014], [7.175, 9.717, 20.773], [6.587, 3.576, 14.899], [5.997, 6.531, 16.075], [7.767, 2.717, 15.072], [0.324, 3.638, 14.138], [4.729, 1.587, 18.875], [2.599, 3.9, 14.911], [7.735, 10.858, 17.458], [4.792, 9.525, 17.491], [4.646, 1.764, 13.09], [8.54, 2.617, 13.73], [4.907, 4.256, 18.909], [4.696, 4.821, 15.497], [0.248, 3.896, 18.505], [1.373, 7.366, 14.333], [0.576, 4.73, 16.216], [2.48, 5.012, 17.734], [1.241, 3.529, 15.367], [4.246, 2.968, 16.838], [5.056, 2.882, 18.092], [9.496, 10.45, 15.772]]}, "notes_on_the_results": {"known_limit": "Where our DFT code holds a lanthanide's 4f shell in the core, it uses pslibrary's PAW files with an added f projector. That projector was set by agreement with VASP, so a repeat in VASP isn't wholly independent. "}, "run_times": ["melt and quench of 2 cells with the learned potential PET-MAD, 64 runs (170 atoms): 2,519 to 5,143 s each on 4 vCPUs (AMD EPYC, Intel Xeon).", "r²SCAN relaxation in our DFT code, 127 runs (170 atoms): 147 to 1,183 s each on 16 vCPUs (AMD EPYC, Intel Xeon).", "HSE06 single point in our DFT code, 4 runs (170 atoms): 701 to 963 s each on 16 vCPUs (Intel Xeon).", "r²SCAN relaxation in our DFT code (170 atoms): 905 s on 16 vCPUs (Intel Xeon)."]}